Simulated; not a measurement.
{"series": "Reduction of Sn(IV) with 3 × fluoride, at a net charge of q, to Sn(II), with no proton", "what_changes": "the net charge q, by protons", "about": "These values are gathered from the members' own records, and the series may have further members that aren't given here. A pair of members is compared in the methods that have both. The methods disagree on it if two put it in opposite orders, each by more than any stated margin, and it's otherwise too close to tell if one is within that margin. Signs are counted likewise. A percentage is null where the mean size is within the margin. Agreement between methods doesn't show that they're right.", "quantities": [{"quantity": "standard potential against the hydrogen electrode, in V, with 12 outer waters", "methods_and_checks": ["Single points in def2-TZVPD and SMD water, with any CCSD(T) in a local approximation (DLPNO) and near its basis limit, on B3LYP-D4's structures and vibrations of the lowest forms that a learned potential proposed, at 25 °C. Any CCSD(T) has ωB97M-V's outer waters. All methods share their arrangements, which scatter by about 6 kJ/mol a solute, so small differences between members may be chance. Against 76 potentials that were measured, or follow from measured constants, ωB97M-V's values with 12 outer waters were 0.20 V off on average (34% of their mean size), with a mean error of +0.12. The other methods' average misses were: PBE0-D3(BJ) 0.19, r²SCAN-D4 0.31, CCSD(T) 0.08 (on 12). Between like-charged cases that differ only in the ion or the ligand, the 104 changes were off by 35% of their measured mean size, and 96% of the 83 of 0.2 V or more had the right sign. Within one oxidation state, the 46 changes were off by 14% of their measured mean size, and 100% of the 35 of 0.2 V or more had the right sign. The check of ωB97M-V, whose marks were 0.3 V, 50% and 85%, was passed."], "members": [{"member": "q = +1", "note": "[SnF₃(H₂O)₃]⁺ + 2 e⁻ ⇌ [SnF₃]⁻ + 3 H₂O.", "ωB97M-V": 0.04, "PBE0-D3(BJ)": 0.19, "r²SCAN-D4": 0.02, "CCSD(T)": -0.02}, {"member": "q = 0", "note": "[SnF₃(OH)(H₂O)₂] + 2 e⁻ ⇌ [SnF₃(OH)]²⁻ + 2 H₂O.", "ωB97M-V": -0.27, "PBE0-D3(BJ)": -0.13, "r²SCAN-D4": -0.24, "CCSD(T)": -0.39}], "agreement": {"margin": 0.05, "all methods": {"on_each_member's_sign": {"agree": 1, "disagree": 0, "too_close_to_tell": 1}, "on_each_pair's_order": {"agree": 1, "disagree": 0}}, "PBE0-D3(BJ) against ωB97M-V": {"on_each_member's_sign": {"agree": 1, "disagree": 0, "too_close_to_tell": 1}, "on_each_pair's_order": {"agree": 1, "disagree": 0}, "mean_difference": 0.145, "mean_absolute_difference_as_percent_of_the_mean_size": 93.5, "mean_absolute_difference_in_changes_between_members_as_percent_of_their_mean_size": 3.2}, "r²SCAN-D4 against ωB97M-V": {"on_each_member's_sign": {"agree": 1, "disagree": 0, "too_close_to_tell": 1}, "on_each_pair's_order": {"agree": 1, "disagree": 0}, "mean_difference": 0.005, "mean_absolute_difference_as_percent_of_the_mean_size": 16.1, "mean_absolute_difference_in_changes_between_members_as_percent_of_their_mean_size": 16.1}, "CCSD(T) against ωB97M-V": {"on_each_member's_sign": {"agree": 1, "disagree": 0, "too_close_to_tell": 1}, "on_each_pair's_order": {"agree": 1, "disagree": 0}, "mean_difference": -0.09, "mean_absolute_difference_as_percent_of_the_mean_size": 58.1, "mean_absolute_difference_in_changes_between_members_as_percent_of_their_mean_size": 19.4}}}, {"quantity": "standard potential against the hydrogen electrode, in V, with no outer waters", "methods_and_checks": ["Single points in def2-TZVPD and SMD water, with any CCSD(T) in a local approximation (DLPNO) and near its basis limit, on B3LYP-D4's structures and vibrations of the lowest forms that a learned potential proposed, at 25 °C. Each species' form was chosen by ωB97M-V, allowing for outer waters, and so needn't be its lowest without them, or in another method. Against 76 potentials that were measured, or follow from measured constants, ωB97M-V's values with no outer waters were 0.47 V off on average (83% of their mean size), with a mean error of +0.43. The other methods' average misses were: PBE0-D3(BJ) 0.36, r²SCAN-D4 0.27, LC-ωPBE-D3(BJ) 0.44, CCSD(T) 0.29 (on 12). Between like-charged cases that differ only in the ion or the ligand, the 104 changes were off by 29% of their measured mean size, and 99% of the 83 of 0.2 V or more had the right sign. Within one oxidation state, the 46 changes were off by 18% of their measured mean size, and 100% of the 35 of 0.2 V or more had the right sign. The check of ωB97M-V, whose marks were 0.3 V, 50% and 85%, was missed."], "members": [{"member": "q = +1", "note": "[SnF₃(H₂O)₃]⁺ + 2 e⁻ ⇌ [SnF₃]⁻ + 3 H₂O.", "ωB97M-V": 0.58, "PBE0-D3(BJ)": 0.5, "r²SCAN-D4": 0.38, "LC-ωPBE-D3(BJ)": 0.36, "CCSD(T)": 0.42}, {"member": "q = 0", "note": "[SnF₃(OH)(H₂O)₂] + 2 e⁻ ⇌ [SnF₃(OH)]²⁻ + 2 H₂O.", "ωB97M-V": -0.2, "PBE0-D3(BJ)": -0.3, "r²SCAN-D4": -0.4, "LC-ωPBE-D3(BJ)": -0.44, "CCSD(T)": -0.42}], "agreement": {"margin": 0.05, "all methods": {"on_each_member's_sign": {"agree": 2, "disagree": 0}, "on_each_pair's_order": {"agree": 1, "disagree": 0}}, "PBE0-D3(BJ) against ωB97M-V": {"on_each_member's_sign": {"agree": 2, "disagree": 0}, "on_each_pair's_order": {"agree": 1, "disagree": 0}, "mean_difference": -0.09, "mean_absolute_difference_as_percent_of_the_mean_size": 23.1, "mean_absolute_difference_in_changes_between_members_as_percent_of_their_mean_size": 2.6}, "r²SCAN-D4 against ωB97M-V": {"on_each_member's_sign": {"agree": 2, "disagree": 0}, "on_each_pair's_order": {"agree": 1, "disagree": 0}, "mean_difference": -0.2, "mean_absolute_difference_as_percent_of_the_mean_size": 51.3, "mean_absolute_difference_in_changes_between_members_as_percent_of_their_mean_size": 0.0}, "LC-ωPBE-D3(BJ) against ωB97M-V": {"on_each_member's_sign": {"agree": 2, "disagree": 0}, "on_each_pair's_order": {"agree": 1, "disagree": 0}, "mean_difference": -0.23, "mean_absolute_difference_as_percent_of_the_mean_size": 59.0, "mean_absolute_difference_in_changes_between_members_as_percent_of_their_mean_size": 2.6}, "CCSD(T) against ωB97M-V": {"on_each_member's_sign": {"agree": 2, "disagree": 0}, "on_each_pair's_order": {"agree": 1, "disagree": 0}, "mean_difference": -0.19, "mean_absolute_difference_as_percent_of_the_mean_size": 48.7, "mean_absolute_difference_in_changes_between_members_as_percent_of_their_mean_size": 7.7}}}]}